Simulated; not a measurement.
{"formula": "BaO", "space_group": "Fm-3m", "property": "the optical frequencies, with the atoms that move in each", "method": {"name": "lattice dynamics at Γ, starting from the crystal as relaxed in r²SCAN+rVV10", "program": "our DFT code", "run_in": "r²SCAN+rVV10", "as_run": ["Our DFT code calculated the vibrations at Γ from displacements in r²SCAN+rVV10, for the relaxed crystal."], "in_general": "The harmonic frequencies at the zone centre of the primitive cell are calculated in the ground state's own method and magnetic order, for a metal or an insulator. They leave out the longitudinal shift, anharmonicity and the rest of the zone, so they can't show that a crystal is stable. Against 15 or more crystals' measurements, r²SCAN's and HSE06's highest frequency was typically 2 or 3% off, more if soft. Our DFT code gives the force constants, or VASP the forces on displaced atoms, from which our own scripts take them. The scripts impose the crystal's symmetry and the acoustic sum rule, and find the modes."}, "notes": ["Our DFT code calculated the vibrations at Γ from displacements in r²SCAN+rVV10, for the relaxed crystal."], "values": {"lowest_optical_vibration_at_Γ_in_cm⁻¹": 113, "highest_vibration_at_Γ_without_the_longitudinal_shift_in_cm⁻¹": 113}, "structure": {"cell": {"a": 5.518}, "sites": [["Ba", "4a", 0, 0, 0], ["O", "4b", 0.5, 0.5, 0.5]], "relaxed_in": "r²SCAN+rVV10", "starting_structure": "a measured one from the Crystallography Open Database"}, "notes_on_the_results": {"notes": ["Optical vibrations at Γ in cm⁻¹: 113 (×3). Its kinetic energy is 90% O and 10% Ba. In a polar crystal these are the transverse frequencies.", "Each element's frequency in cm⁻¹, if one of its atoms moved in every primitive cell, all in step, with the other atoms held, as a root mean square over sites and directions: Ba 37 and O 107. That leaves out the forces between an atom and its own copies, the nearest 3.9 Å away, so an atom that moved alone could be far faster. The root mean square of all the frequencies at Γ, with the three acoustic ones as zero, is 80 cm⁻¹."]}, "run_times": {"this_calculation": ["Our DFT code, r²SCAN+rVV10 finite-difference Γ-point phonons with their ground state (2 atoms, 7×7×7 k-mesh): 10 s on 4 vCPUs (Intel Xeon)."]}}